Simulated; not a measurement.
{"formula": "CaAu2Zn2Ga", "space_group": "P-3m1", "property": "Bader charges", "method": {"name": "r²SCAN, with Bader's analysis of the density", "program": "our DFT code", "known_error": "In our tests on over 100 crystals, our DFT code's and VASP's mean charges of an element differed by 0.01 e in the median, and by about 0.3 e at most, in perchlorates, where our DFT code's match a calculation with all the electrons."}, "notes": ["A Bader charge is not an oxidation state: in a salt it's usually smaller, and in an alloy it also counts how the atoms share the space.", "Our own script averages the atoms' charges, and gives any maximum of the density on a bond between two like atoms of a non-metal or metalloid to those atoms.", "Electrons between the atoms, as in an electride, count as an atom's unless the density has a maximum there.", "The values leave out spin–orbit coupling."], "structure": {"cell": {"a": 4.422, "c": 6.759}, "sites": [["Ca", "1a", 0, 0, 0], ["Au", "2d", "1/3", "2/3", 0.2881], ["Zn", "2d", "1/3", "2/3", 0.7034], ["Ga", "1b", 0, 0, 0.5]], "relaxed_in": "r²SCAN", "starting_structure": "a calculated one from the Alexandria database"}, "values": {"mean_charges_e": {"Ca": 1.45, "Au": -1.12, "Zn": 0.25, "Ga": 0.29}, "mean_basin_volumes_Å3": {"Ca": 13.9, "Au": 26.8, "Zn": 15.4, "Ga": 16.1}}, "ground_state": {"method": "r²SCAN", "program": "our DFT code", "energy_above_hull_meV_per_atom": 89, "magnetic_order": "none"}, "run_times": {"this_property": ["Our DFT code, r²SCAN single point with Bader charges (6 atoms, 972 k-points): 20 s on 4 vCPUs (AMD EPYC)."]}}